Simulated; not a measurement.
{"formula": "Ra2ScUO6", "space_group": "Fm-3m", "property": "effective masses", "method": {"name": "r²SCAN+U without spin–orbit coupling or phonons, as the bare bands' conductivity masses, averaged over each edge's carriers at 300 K", "program": "The DFT code and BoltzTraP2 26.3.1"}, "notes": ["The distance to the next band is the least at one k-point, among the states within 0.1 eV of the edge.", "The masses are averaged over magnetic domains.", "The moments are held in their order, which a real crystal may have lost at 300 K. Another order, even of nearly the same energy, can halve or double a heavy mass.", "Values are capped at 50 mₑ. A heavier mass is only rough, and the interpolation's noise can make it far too light.", "These masses can depend strongly on the U, and with the same U two codes differed by a quarter in one of our tests. Real carriers in such a crystal may hop as small polarons, which are left out.", "In reality an actinide's 5f bands are much changed by spin–orbit coupling and by correlation, which are left out, so the figures for any edge that is made of them are only a rough guide.", "The remaining notes are on the crystal's structure and ground state.", "Nearly all the compounds of Ra from which the hull is built are copies of like elements' compounds, so a missing competing phase is likelier than usual.", "The ground state's moments on uranium are the spins alone, without the orbital moments that spin–orbit coupling brings. The real moments on uranium, and their order, may be quite different, or they may vanish.", "In our tests on UO₂, CeO₂ and CeF₃, the gap in r²SCAN+U was about 1 to 3 eV too narrow (against the measured gaps in Chen and Kaltsoyannis, J. Phys. Chem. C 126, 11426, 2022; Lukens et al., Chemical Science, 2023; and Itoh et al., Journal of Luminescence, 2009).", "With spin–orbit coupling a gap in r²SCAN+U is usually too narrow, so it needn't be nearer the real one than the gap without.", "r²SCAN+U can choose the wrong magnetic order, or give one to a crystal that really has none."], "caution": "Some of these results are doubtful; see the notes after them.", "values": {"electron_mass_mₑ": 3.5, "electron_density_of_states_mass_mₑ": 11, "effective_density_of_conduction_states_at_300_K_per_cm3": 9.6e+20, "distance_to_the_next_conduction_band_of_its_spin_eV": 0.0, "hole_mass_mₑ": "over 50", "hole_density_of_states_mass_mₑ": 31, "effective_density_of_valence_states_at_300_K_per_cm3": 4.3e+21, "distance_to_the_next_valence_band_of_its_spin_eV": 1.16}, "structure": {"cell": {"a": 8.596}, "sites": [["Ra", "8c", 0.25, 0.25, 0.25], ["Sc", "4a", 0, 0, 0], ["U", "4b", 0.5, 0.5, 0.5], ["O", "24e", 0.2485, 0, 0]], "relaxed_in": "r²SCAN+U (U = 1 eV on uranium)", "starting_structure": "a guess, made by putting other elements into another crystal's structure, with its cell estimated from like compounds, by learned potentials and a fit to DFT's volumes"}, "ground_state": {"method": "r²SCAN+U", "program": "dft", "energy_above_hull_meV_per_atom": 0, "magnetic_order": "antiferromagnetic", "kind_of_order_is_decided_in_this_method": false}, "notes_on_the_results": {"notes": ["Two bands of one spin meet at the conduction bottom, to within 5 meV.", "Holes: 300 mₑ in all directions. Their density-of-states mass, with all bands and valleys, is 30.7 mₑ. At the edge's own wavevector, the next band of its spin lies 1.19 eV lower. Among the states within 0.1 eV of the edge, that vertical distance falls to about 1.16 eV.", "The magnetic cell is twice as large as the crystal's primitive cell. That folds the bands, so the next band can be the same one, brought from another wavevector.", "The remaining notes are on the crystal's structure and ground state.", "The magnetic order is undecided, since the lowest states are too close to rank with confidence.", "The gap depends on the order: in r²SCAN+U and on the same k-points, another state, with a net moment of 1.0 μB per formula unit, has a gap that is 0.06 eV narrower."], "on_the_method": {"known_error": "We have no test on magnets or on bands as narrow as its electrons' and holes', whose masses depend strongly on the functional and the U, and whose real carriers often hop as small polarons."}}, "run_times": {"this_property": ["r²SCAN+U single point with band energies, 6 runs (20 atoms, 108 k-points, spin-polarised): from 19 s (bands at 1 k-point) to 3.4 min (bands at 320 k-points) on 16 vCPUs (Intel Xeon), summing to 8.7 min.", "BoltzTraP2, band interpolation and Boltzmann transport (20 atoms, 20 bands, 298 irreducible k-points): 7 s on 4 vCPUs (AMD EPYC).", "Together these used 2.3 vCPU-hours."]}}